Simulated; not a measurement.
{"material": "amorphous BLaO₃ on GaSb", "family": "amorphous insulators on silicon, germanium and other cubic channels", "design": {"channel": "GaSb", "host": "La", "guest": "B", "share": 0.5, "nitrogen": 0}, "what": "one cell of amorphous BLaO₃", "formula": "La21B21O63", "method": "Quenched from the melt with the learned potential PET-MAD, which also gave the vibrations, and relaxed with its cell in r²SCAN (our DFT code). The gap with vibrations is from one snapshot, so its difference from the gap at rest is noisy. A gap is at Γ. It passes over one filled level for every 20 anions, and up to as many empty ones that are spread over fewer than ten atoms. The optical permittivity is from r²SCAN in VASP.", "check_against_measurements": {"summary": "This method failed its check, against internal photoemission from one group on 12 channels and photoemission from seven groups on silicon. Between channels, a change in the insulator's conduction edge over the channel's valence edge was 0.68 eV off (root mean square), where 0.5 was allowed and predicting no change gives 0.70. A change of insulator was 0.69 eV off for electrons, against 0.64, and 0.87 for holes, against 0.92. Without silica, both were about twice as far off as predicting no change. Against internal photoemission, the conduction edges of insulators other than silica lay 0.5 eV too low on silicon, on average, and 0.5 eV too high on germanium. Barriers for holes were 0.7 eV too high on average, and Al₂O₃'s and HfO₂'s on silicon 0.9 to 2.3 eV too high. Nine of the alloy channels weren't compared, SiGe among them. The channel's gap, which the barrier for electrons subtracts, is unchecked, as are the density, the permittivity and the bonds.", "properties": {}}, "caveats": ["By our own rule, a cell is partly crystallised if its cations' strongest Bragg peak is over half a perfect crystal's. Glassy ones have 0.15 to 0.4 of it, and some lie between.", "The hybrid's gaps of these glasses can miss those of real films by about 2 eV either way. Silica's is 9.9 eV against a measured 8.9 (Afanas'ev and Stesmans, 2000)."], "quench_ps": 14.7, "partly_crystallised": false, "density_g_cm3": 4.695, "optical_permittivity_zz": 3.271, "gap_ev": {"r2scan": 4.709, "hse06": 5.863, "dielectric_dependent_pbe0": 7.124, "dielectric_dependent_pbe0_with_vibrations": 6.821}, "cations": {"B": {"anions_around": 3.0, "median_bond_angstrom": 1.378}, "La": {"anions_around": 7.571, "median_bond_angstrom": 2.545}}, "largest_force_left_ev_angstrom": 0.029, "structure_from_learned_potential": {"lattice_angstrom": [[11.357, 0.0, 0.0], [0.0, 11.357, 0.0], [0.0, 0.0, 11.357]], "sites_fractional": [["O", 0.2343, 0.623, 0.4601], ["La", 0.0012, 0.1784, 0.0785], ["O", 0.0701, 0.2006, 0.6704], ["O", 0.3465, 0.4623, 0.3961], ["O", 0.058, 0.3403, 0.508], ["O", 0.7082, 0.4484, 0.3686], ["B", 0.0982, 0.9738, 0.8771], ["B", 0.654, 0.358, 0.3088], ["La", 0.6657, 0.5459, 0.7177], ["B", 0.9984, 0.9833, 0.4533], ["B", 0.2884, 0.7512, 0.0434], ["B", 0.3052, 0.2959, 0.0554], ["B", 0.6207, 0.6069, 0.1278], ["O", 0.8698, 0.1891, 0.8767], ["O", 0.134, 0.5485, 0.2393], ["O", 0.2522, 0.8081, 0.146], ["B", 0.8048, 0.7473, 0.6298], ["O", 0.8068, 0.8157, 0.17], ["O", 0.2962, 0.8192, 0.9447], ["La", 0.9575, 0.3676, 0.7601], ["O", 0.4977, 0.6642, 0.4439], ["O", 0.6203, 0.3645, 0.1931], ["La", 0.1442, 0.4998, 0.0257], ["B", 0.3156, 0.5388, 0.4817], ["O", 0.4786, 0.9419, 0.7355], ["O", 0.7481, 0.7677, 0.737], ["O", 0.1533, 0.6799, 0.7437], ["O", 0.5352, 0.0225, 0.3332], ["O", 0.8543, 0.2676, 0.1775], ["La", 0.5862, 0.1572, 0.1629], ["La", 0.8963, 0.058, 0.6818], ["B", 0.7691, 0.949, 0.4716], ["O", 0.5782, 0.5467, 0.0309], ["La", 0.7704, 0.648, 0.3573], ["O", 0.6557, 0.2476, 0.365], ["O", 0.5964, 0.3567, 0.7057], ["O", 0.0622, 0.9632, 0.3511], ["O", 0.6772, 0.2399, 0.9542], ["B", 0.0933, 0.0664, 0.2883], ["O", 0.7819, 0.763, 0.9707], ["La", 0.3557, 0.7267, 0.7722], ["O", 0.4173, 0.8536, 0.3286], ["La", 0.6226, 0.2038, 0.5843], ["La", 0.2598, 0.0454, 0.6394], ["O", 0.3114, 0.3776, 0.9675], ["La", 0.2998, 0.0115, 0.0371], ["O", 0.905, 0.8086, 0.6085], ["B", 0.5246, 0.6034, 0.9347], ["O", 0.5216, 0.6957, 0.6454], ["O", 0.0163, 0.9239, 0.8034], ["B", 0.4502, 0.1013, 0.3901], ["O", 0.8246, 0.241, 0.5957], ["O", 0.7044, 0.0911, 0.8003], ["La", 0.942, 0.7223, 0.8403], ["O", 0.9032, 0.9991, 0.1591], ["O", 0.4829, 0.0458, 0.9158], ["O", 0.7069, 0.9853, 0.0808], ["O", 0.4672, 0.9607, 0.148], ["O", 0.4, 0.1817, 0.3214], ["O", 0.7497, 0.6204, 0.1239], ["B", 0.4663, 0.0475, 0.7964], ["O", 0.7676, 0.6528, 0.5624], ["O", 0.5294, 0.7216, 0.9204], ["O", 0.3171, 0.635, 0.0503], ["O", 0.2143, 0.2046, 0.5183], ["O", 0.0471, 0.1731, 0.3154], ["B", 0.7814, 0.7346, 0.0834], ["La", 0.2287, 0.3061, 0.3391], ["B", 0.1028, 0.5685, 0.7347], ["La", 0.636, 0.8966, 0.8914], ["O", 0.5671, 0.6515, 0.2185], ["O", 0.1991, 0.0298, 0.8391], ["B", 0.1115, 0.2498, 0.5664], ["La", 0.7933, 0.409, 0.0454], ["O", 0.8793, 0.0062, 0.4494], ["B", 0.8032, 0.9437, 0.1356], ["O", 0.4403, 0.0789, 0.5069], ["B", 0.4686, 0.9377, 0.2631], ["O", 0.008, 0.6958, 0.3335], ["O", 0.7052, 0.0014, 0.5603], ["O", 0.0011, 0.5663, 0.6698], ["B", 0.0313, 0.579, 0.2962], ["La", 0.5246, 0.8737, 0.5157], ["O", 0.2046, 0.2941, 0.1249], ["B", 0.7489, 0.1731, 0.8788], ["O", 0.9387, 0.5016, 0.3122], ["O", 0.2885, 0.8421, 0.6042], ["O", 0.0244, 0.6819, 0.0184], ["O", 0.7269, 0.8558, 0.4132], ["O", 0.4872, 0.5326, 0.8459], ["O", 0.1355, 0.4778, 0.8047], ["La", 0.8845, 0.3061, 0.3885], ["O", 0.0799, 0.9729, 0.9964], ["O", 0.3968, 0.2165, 0.066], ["O", 0.3852, 0.551, 0.5854], ["La", 0.1038, 0.7547, 0.5449], ["La", 0.3568, 0.6582, 0.2708], ["B", 0.4708, 0.6341, 0.5544], ["O", 0.815, 0.5017, 0.8452], ["O", 0.0588, 0.9791, 0.5541], ["O", 0.4357, 0.1501, 0.7396], ["La", 0.0453, 0.832, 0.1607], ["O", 0.9875, 0.3702, 0.9845], ["O", 0.1619, 0.0491, 0.1949], ["La", 0.4824, 0.3112, 0.8707]]}, "structure_after_r2scan": {"lattice_angstrom": [[11.323, 0.009, 0.221], [0.009, 11.068, 0.188], [0.221, 0.188, 11.724]], "sites_fractional": [["O", 0.2592, 0.6159, 0.4643], ["La", 0.004, 0.1759, 0.0881], ["O", 0.0594, 0.2196, 0.662], ["O", 0.3665, 0.4529, 0.3925], ["O", 0.0512, 0.3404, 0.4838], ["O", 0.6914, 0.4387, 0.3767], ["B", 0.0929, 0.9823, 0.8766], ["B", 0.6458, 0.3544, 0.3066], ["La", 0.6695, 0.5535, 0.7349], ["B", 0.997, 0.9867, 0.4581], ["B", 0.2919, 0.7379, 0.0483], ["B", 0.2977, 0.2859, 0.0475], ["B", 0.6189, 0.5968, 0.1269], ["O", 0.8604, 0.2183, 0.8719], ["O", 0.1277, 0.5116, 0.2551], ["O", 0.2497, 0.7975, 0.1438], ["B", 0.8169, 0.7443, 0.636], ["O", 0.8005, 0.8072, 0.1732], ["O", 0.2997, 0.8048, 0.9485], ["La", 0.9824, 0.382, 0.7805], ["O", 0.5248, 0.6595, 0.447], ["O", 0.6212, 0.3741, 0.194], ["La", 0.1442, 0.4997, 0.0378], ["B", 0.3392, 0.5258, 0.4798], ["O", 0.4819, 0.9317, 0.7366], ["O", 0.7601, 0.7702, 0.7418], ["O", 0.1539, 0.7123, 0.7345], ["O", 0.5233, 0.0177, 0.329], ["O", 0.8543, 0.2728, 0.1754], ["La", 0.5769, 0.1598, 0.1622], ["La", 0.8873, 0.0722, 0.6745], ["B", 0.7631, 0.955, 0.4757], ["O", 0.5797, 0.5446, 0.0298], ["La", 0.7391, 0.647, 0.367], ["O", 0.6436, 0.236, 0.3519], ["O", 0.6046, 0.3598, 0.711], ["O", 0.058, 0.9551, 0.3576], ["O", 0.6658, 0.24, 0.9569], ["B", 0.092, 0.0567, 0.2878], ["O", 0.7824, 0.7619, 0.9787], ["La", 0.359, 0.7388, 0.7688], ["O", 0.4067, 0.8454, 0.3291], ["La", 0.6108, 0.2232, 0.5682], ["La", 0.2549, 0.056, 0.6351], ["O", 0.2858, 0.3489, 0.9465], ["La", 0.2969, 0.0023, 0.0318], ["O", 0.9218, 0.7999, 0.6123], ["B", 0.5202, 0.5985, 0.9379], ["O", 0.5232, 0.6901, 0.6437], ["O", 0.0018, 0.9454, 0.812], ["B", 0.4437, 0.1053, 0.3826], ["O", 0.8104, 0.2383, 0.5696], ["O", 0.7108, 0.0899, 0.8121], ["La", 0.949, 0.7289, 0.8493], ["O", 0.8944, 0.9968, 0.1658], ["O", 0.4727, 0.0452, 0.9038], ["O", 0.7021, 0.9824, 0.0849], ["O", 0.456, 0.9605, 0.1511], ["O", 0.3915, 0.1824, 0.3115], ["O", 0.7478, 0.6088, 0.1271], ["B", 0.4638, 0.0411, 0.7874], ["O", 0.7723, 0.6525, 0.5723], ["O", 0.5312, 0.7185, 0.9118], ["O", 0.3247, 0.6198, 0.0629], ["O", 0.2206, 0.2306, 0.5262], ["O", 0.0499, 0.1684, 0.3105], ["B", 0.7806, 0.727, 0.0882], ["La", 0.2226, 0.3159, 0.3356], ["B", 0.119, 0.5922, 0.7349], ["La", 0.6402, 0.8983, 0.8966], ["O", 0.5612, 0.646, 0.2124], ["O", 0.2008, 0.0239, 0.8326], ["B", 0.1072, 0.2655, 0.5582], ["La", 0.7917, 0.4042, 0.037], ["O", 0.8774, 0.01, 0.4596], ["B", 0.7958, 0.939, 0.1401], ["O", 0.4356, 0.0901, 0.4979], ["B", 0.4571, 0.934, 0.2632], ["O", 0.0464, 0.6934, 0.3352], ["O", 0.6929, 0.0076, 0.5584], ["O", 0.051, 0.5562, 0.6505], ["B", 0.033, 0.5724, 0.3075], ["La", 0.5146, 0.8787, 0.5144], ["O", 0.2058, 0.291, 0.1281], ["B", 0.7445, 0.1818, 0.8806], ["O", 0.9234, 0.5202, 0.3261], ["O", 0.3036, 0.8548, 0.5923], ["O", 0.0214, 0.6824, 0.0288], ["O", 0.7266, 0.8602, 0.4184], ["O", 0.4803, 0.5242, 0.8579], ["O", 0.133, 0.5237, 0.8323], ["La", 0.8792, 0.3062, 0.3822], ["O", 0.0795, 0.9792, 0.9944], ["O", 0.3981, 0.2167, 0.0617], ["O", 0.4078, 0.5306, 0.5781], ["La", 0.1159, 0.7521, 0.5313], ["La", 0.3583, 0.6512, 0.272], ["B", 0.4881, 0.6238, 0.5537], ["O", 0.8354, 0.5171, 0.8434], ["O", 0.0603, 0.9934, 0.5514], ["O", 0.4382, 0.1454, 0.7255], ["La", 0.0402, 0.829, 0.1668], ["O", 0.9949, 0.3697, 0.9882], ["O", 0.1543, 0.0325, 0.1918], ["La", 0.4762, 0.2985, 0.8633]]}, "run_times": ["r²SCAN and HSE06 on the channel's crystal in our DFT code (8 atoms): 64 s on 16 vCPUs (AMD EPYC).", "melt, quench and vibrations of the glass with PET-MAD, 6 runs (105 atoms): 2,543 to 3,599 s each on 4 vCPUs (AMD EPYC).", "r²SCAN relaxation of the glass in our DFT code, 6 runs (105 atoms): 509 to 1,582 s each on 16 vCPUs (AMD EPYC, Intel Xeon).", "levels of the glass in our DFT code, once with HSE06 and twice with dielectric-dependent PBE0, 6 runs (105 atoms): 310 to 677 s each on 16 vCPUs (AMD EPYC, Intel Xeon).", "melt and quench of the insulator on the channel with PET-MAD, 10 runs (260 atoms): 975 to 1,771 s each on 16 vCPUs (AMD EPYC).", "r²SCAN relaxation of the stack in our DFT code, 10 runs (260 atoms): 369 to 1,044 s each on 16 vCPUs (AMD EPYC, Intel Xeon)."]}